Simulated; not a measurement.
{"formula": "PtSnTe", "space_group": "Pca2_1", "property": "Mössbauer parameters", "of": {"nucleus": "119Sn"}, "method": {"name": "r²SCAN", "program": "dft", "known_error": "In our tests its isomer shifts missed 27 measured ones by 0.12 mm/s on average, and its splittings were typically a quarter off, and too large for tin(II)."}, "notes": ["The parameters are for atoms at rest. Velocities are for the γ ray of 23.87 keV. The splitting has the sign of eQVzz, for the excited level's tabulated quadrupole moment Q of −132 mb (Stone, IAEA, INDC(NDS)-0833, 2021).", "The isomer shift is against CaSnO₃ or SnO₂, from the density at the nucleus by a straight line that is fitted to the measured shifts of 27 sites. How well it ranks similar crystals hasn't been tested.", "Spin–orbit coupling is left out, which can move the gradients at and beside Pt, Sn and Te. In our tests it moved some heavy elements' by next to nothing, and Bi's in Bi₂Se₃ by over half."], "caution": "The crystal's structure or ground state is in some doubt; see the notes after the results.", "values": {"sites": {"Sn": {"isomer_shift_mm_per_s": 2.01, "quadrupole_splitting_mm_per_s": -1.62, "Vzz_1e21_V_per_m2": 19.5, "asymmetry": 0.14, "Vzz_axis": "towards a neighbouring Te"}}}, "structure": {"cell": {"a": 6.542, "b": 6.567, "c": 6.528}, "sites": [["Pt", "4a", 0.0043, 0.2452, 0], ["Sn", "4a", 0.1286, 0.1189, 0.37], ["Te", "4a", 0.1247, 0.6287, 0.1229]], "relaxed_in": "r²SCAN", "starting_structure": "a calculated one from the Materials Cloud three-dimensional crystals database, as copied in the data set Massive Atomic Diversity"}, "ground_state": {"method": "r²SCAN", "program": "dft", "energy_above_hull_meV_per_atom": 0, "magnetic_order": "none"}, "notes_on_the_results": {"notes": ["By Löwdin's projections, Sn's valence shell holds 1.53 s and 2.46 p electrons, of which the p orbital along the axis of Vzz holds 0.67 electrons, and the two across it 0.90 each on average. These counts move charge from anions to cations, so they compare only between sites with like neighbours, and to about 0.03 electron. In our tests such counts followed large changes of a gradient, but not always those of about 10%. In a few test crystals an s electron was worth about +3.6 mm/s of shift, and a p electron −0.4.", "The remaining notes are on the crystal's structure and ground state.", "Without spin–orbit coupling, a narrow gap in r²SCAN of a compound of Sb, Te, Hg or Tl can be too wide as well as too narrow."]}, "run_times": {"this_property": ["r²SCAN single point with electric field gradients (12 atoms, 128 k-points): 21 s on 4 vCPUs (AMD EPYC).", "r²SCAN single point (12 atoms, 128 k-points): 36 s on 4 vCPUs (AMD EPYC).", "Together these used 3.8 vCPU-minutes."]}}